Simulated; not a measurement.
{"formula": "ScCuAuIn", "space_group": "F-43m", "property": "optical response and colour of a metal", "method": {"name": "r²SCAN", "program": "dft", "known_error": "In our tests on 21 metals, its reflectance near 633 nm missed the measured one by 4 percentage points in the median, but by 19 to 28 in copper, TiN and AuAl₂, and in an earlier test by 38 in VN."}, "notes": ["The spectrum is that of independent particles, without local fields or spin–orbit coupling. The free electrons' damping isn't calculated, but taken as 0.1 eV. The transitions between bands are smeared by 0.1 eV, and their lifetimes, which would smooth peaks and dips, are left out.", "A reflectance is a flat surface's at normal incidence, and the colour is that of its mirror reflection in daylight. They and ε are means over polarisations. The film is free-standing and has that mean ε, and the sunlight is AM1.5G. The sphere is far smaller than the wavelength, and a value for a range is a mean over photon energy. The dip is the lowest clear local minimum from 390 to 750 nm, and its place is only rough.", "r²SCAN puts the filled d bands of Cu and Au too high, so any transitions from them begin too low, in a true metal by some tenths of an eV.", "The lowest plasmon is taken as the first energy at which ε₁ rises through zero with an ε₂ under 2, or under 5 if that zero is sharp. The strongest peak of energy loss can lie far higher. Over 8 eV ε₁ often grazes zero, so the plasmon can be many eV wide, and another zero could have counted. Its energy hasn't been tested against measurement."], "structure": {"cell": {"a": 6.568}, "sites": [["Sc", "4a", 0, 0, 0], ["Cu", "4c", 0.25, 0.25, 0.25], ["Au", "4d", 0.75, 0.75, 0.75], ["In", "4b", 0.5, 0.5, 0.5]], "relaxed_in": "r²SCAN", "starting_structure": "a calculated one from the Open Quantum Materials Database"}, "values": {"unscreened_plasma_energy_of_free_electrons_eV": 5.07, "lowest_plasmon_eV": 12.36, "interband_onset_eV": null, "reflectance_percent": {"450 nm": 44, "550 nm": 51, "633 nm": 60, "650 nm": 62}, "permittivity_at_633_nm": {"ε1": -6.7, "ε2": 17}, "dip_in_reflectance": {"wavelength_nm": 390, "reflectance_percent": 41}, "interband_ε2": {"0.5 eV": 13, "0.75 eV": 17, "1 eV": 17, "1.25 eV": 34, "1.5 eV": 28, "2 eV": 16, "3 eV": 11, "5 eV": 9.3}, "plasmonic_quality_−ε1/ε2_at_633_nm": 0.39, "colour_CIELAB": {"L*": 77, "a*": 3, "b*": 8, "C*": 9}, "sunlight_absorbed_by_an_opaque_piece_percent": 43, "daylight_through_a_10_nm_film_percent": 30, "absorption_of_a_small_sphere_in_water_um2_per_um3": {"400 to 700 nm": 18, "700 to 1350 nm": 5.0}, "mean_interband_ε2_from_800_to_2500_nm": 23}, "ground_state": {"method": "r²SCAN", "program": "dft", "energy_above_hull_meV_per_atom": 58, "magnetic_order": "none"}, "notes_on_the_results": {"notes": ["The mean ε₁ first rises through zero at 0.94 eV, but with an ε₂ of 19 that is too damped to count as a plasmon. The lowest zero that is sharp, or has little loss, is the plasmon at 12.36 eV.", "Up to 8 eV, the mean ε₂ of the transitions between bands has local peaks of 33 at 1.3 eV, 14 at 3.5 eV and 6.2 at 7.2 eV. It is already over 1 at 0.3 eV, the lowest energy that is looked at, so no onset is given. A clear window, in which it stays under 1 just above the plasmon, is looked for only where the plasmon lies under 5 eV.", "The absorption of a small sphere of it in water has no strong, clear peak between 0.5 and 5 eV, but rises to 54 μm² per μm³ by 5 eV. The sphere's plasmon needs ε₁ near −3.5 and a small ε₂."]}, "run_times": {"this_property": ["r²SCAN single point with independent-particle optics (4 atoms, 1,024 k-points, 59 bands, k·p interpolation between the k-points): 32 s on 4 vCPUs (AMD EPYC)."]}}